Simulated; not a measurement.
{"formula": "AgAlTeS", "space_group": "Cc", "property": "electronic permittivity and Born charges", "method": {"name": "HSE06 perturbation theory, with the ions held, on the structure from r²SCAN+rVV10", "program": "dft", "known_error": "In our tests of HSE06 on 19 crystals without moments, the electronic permittivity was typically 2% from the measured one, and at worst 35% too low."}, "notes": ["Those differ slightly, which adds to the error of any difference between the runs, and can by itself fail a check.", "The indices and the reflectance, at normal incidence, hold well below the gap and above the vibrations, and the polarisability is by Clausius and Mossotti's relation. A single permittivity is a mean over directions, and the single index and the reflectance follow from the mean electronic permittivity. The principal indices are listed lowest first, and the birefringence is their spread.", "Tensors have x along a and y in the plane of a and b, and a Born tensor is that of the atom at its site's listed position, with a row for each direction of the field.", "The structure's stability wasn't tested in HSE06.", "The values leave out spin–orbit coupling.", "The remaining notes are on the crystal's structure and ground state.", "r²SCAN+rVV10 puts Cu's and Ag's filled d levels too high, so such a compound's gap is typically 0.6 to 1.1 eV too narrow, and can close."], "values": {"electronic_permittivity": 6.23, "refractive_index": 2.5, "principal_refractive_indices": [2.444, 2.514, 2.529], "birefringence": 0.085, "reflectance_below_the_gap": 0.183, "electronic_polarisability_Å3_per_formula_unit": 15.3, "electronic_permittivity_tensor": [[6.29, 0, 0.18], [0, 6.32, 0], [0.18, 0, 6.08]], "born_charges_e": [{"site": "Ag", "mean": 1.08, "tensor": [[1.18, 0.03, 0.05], [-0.07, 1.16, 0], [0.03, -0.01, 0.91]]}, {"site": "Al", "mean": 2.61, "tensor": [[2.57, -0.13, 0.03], [0.15, 2.61, -0.04], [0.06, -0.09, 2.65]]}, {"site": "Te", "mean": -1.5, "tensor": [[-1.58, 0.19, -0.49], [0.11, -1.58, 0.34], [-0.44, 0.23, -1.35]]}, {"site": "S", "mean": -2.19, "tensor": [[-2.17, -0.07, 0.41], [-0.26, -2.2, 0.6], [0.35, 0.55, -2.21]]}]}, "structure": {"cell": {"a": 8.503, "b": 8.535, "c": 6.848, "beta": 125.71}, "sites": [["Ag", "4a", 0, 0.1505, 0], ["Al", "4a", 0.0387, 0.3913, 0.498], ["Te", "4a", 0.1625, 0.1333, 0.746], ["S", "4a", 0.1348, 0.3997, 0.2505]], "relaxed_in": "r²SCAN+rVV10", "starting_structure": "a calculated one from the Open Quantum Materials Database"}, "ground_state": {"method": "r²SCAN+rVV10", "program": "dft", "energy_above_hull_meV_per_atom": 61, "magnetic_order": "none"}, "notes_on_the_results": {"notes": ["The field's first k-mesh was too coarse, so HSE06's response is from a finer one."]}, "run_times": {"this_property": ["HSE06 single point (8 atoms, 24 k-points): 16 s on 16 vCPUs (AMD EPYC).", "HSE06 DFPT permittivity and Born charges with their ground state (8 atoms, 24 k-points): 8.4 min on 16 vCPUs (AMD EPYC).", "HSE06 DFPT permittivity and Born charges with their ground state (8 atoms, 80 k-points, 288-point k-mesh for the field's response in a reduced basis, 640-point k-mesh for the sum of the electric susceptibility, 2×2×2 k-mesh for the exact exchange in that response): 18 min on 32 vCPUs (AMD EPYC).", "r²SCAN DFPT permittivity and Born charges with their ground state (8 atoms, 24 k-points): 93 s on 4 vCPUs (AMD EPYC).", "r²SCAN DFPT permittivity and Born charges with their ground state (8 atoms, 75 k-points, 320-point k-mesh for the density and further k-points of its own for the field's response): 60 s on 16 vCPUs (AMD EPYC).", "Together these used 12 vCPU-hours."]}}